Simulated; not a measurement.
{"defect": "a vacancy of O", "passivant": "2 H", "place": "4.8 Å into the amorphous GeO₂ from interface 1, Ge(001) under GeO₂", "stack": "GeO₂ on Ge(001)", "series": ["the passivants of one O vacancy (at O186, a vacancy of O) in a stack of GeO₂ on Ge(001), by the passivant", "2 H at the O vacancy of amorphous GeO₂ in a stack of GeO₂ on Ge(001), by its depth at interface 1, Ge(001) under GeO₂"], "model": "The clean cell has 193 atoms and is 11.4 × 11.4 Å in the plane. It repeats 18 Å of Ge and 11 Å of amorphous GeO₂, with no vacuum. In the plane the Ge has r²SCAN's lattice constant (a = 5.677 Å). The film is one small, fully bonded network of about 3.6 g/cm³, which stands in for the glass. The channel's atoms with one, two and three bonds to O number 4, 4 and 0 at interface 1, and 1, 4 and 3 at interface 2. The cell is one of 48 networks that were annealed by switching bonds under a model of springs, with six H atoms on chosen sorts of site. The learned potential PET-MAD relaxed the lowest, and r²SCAN chose among eight for a low energy, a clean gap, a small field in the channel and a usual density. The cell was aged until 47 anneals and pushes with PET-MAD proposed nothing that r²SCAN put 0.01 eV lower. r²SCAN then relaxed its atoms and its period. A real interface has many local structures, and this is only one.", "method": "Plane-wave PAW DFT in our DFT code, with waves that fade out about a cutoff of 510 eV and end at 561, the one k-point (¼, ¼, ¼) and 0.01 eV of Gaussian smearing. The meta-GGA r²SCAN and the screened hybrid HSE06 each relaxed all the atoms, at a fixed lattice. The learned potential PET-MAD, which knows no charge, relaxed 48 starts of the bare defect and 85 with the passivant, and proposed their forms. Rough neutral single points, and then the relaxed states' orbitals, suggested which charges could be stable with the Fermi level between about -1.6 and 1.8 eV on HSE06's scale below. No charge past ±4 was tried, nor past ±2 in a cell that differs from the clean one only by an O atom or an added H. r²SCAN relaxed the likeliest forms, and any that were built by rule, with the charge +2, +1, 0, −1 or −2 when bare and +3, +2, +1 or 0 with the passivant. In each charge that the bare defect or the passivated one held, it also relaxed any new form among the lowest two that another learned potential found from those forms and 32 or more distortions. For the bare and the passivated defect that search had two rounds, whose starts and forms are counted together, repeats included. The second had more and other distortions, and handed up to twice as many forms to r²SCAN. HSE06 relaxed the lowest of them, and further starts. Each charge's lowest state was then solved again with a free spin and a search for lower electronic states. A charge counts only if it stays at the defect, and its periodic images are removed by this study's own solution of Komsa and Pasquarello's model for layered dielectrics. The single points are only of the charges that HSE06 holds. So small a cell can't show a shallow level. A layer's band edges are calculated apart, in the same functional on a k-mesh, and lined up by the potential at its inner atoms. They are the bulk material's, and lack a thin layer's confinement, though a monolayer's are those of the lone sheet. A crystal's have r²SCAN's shift from spin–orbit coupling, which nothing else has, and a glass's lie in the tails of its bands. No energy has vibrations or temperature.", "known_errors": "Against 10 measured activation energies of H₂'s reaction with dangling bonds and of the H's loss, with zero-point terms, HSE06 was 0.35 eV off on average (16% of their size). That missed our marks, but beat predicting no change between like cases. The others' mean misses were: HISS 0.36 eV (17%), r²SCAN 0.39 eV (18%). At the Si and Ge of a channel, its barriers counted from H₂ in the gas were on average 0.33 eV too low (21%), and its energies to free an H atom 0.48 eV too high (18%). Some of the measured barriers count from H₂ dissolved in the oxide, which could move that first error by 0.1 eV (6%) either way. Those are all in Si, SiGe, SiC or SiO₂, and no other material's, passivant's or step's energy was checked. r²SCAN's anharmonic X–H stretches were on average 2.6% from 12 measured ones, some of them on free surfaces. That failed our check, as it did no better between like cases than predicting no change. Against 10 measured levels of dangling bonds at Si and SiC under SiO₂, HSE06 was 0.58 eV off on average (28% of the gap). That failed our check, as it did no better between like cases than predicting no change. On Si its +1/0 levels were on average 0.31 eV too low (28%), and its 0/−1 levels 0.13 eV too high (12%). On SiC those of a C adatom over a second-layer C, which may not be the measured centre, were 2.01 eV too high (62%). Against 46 measured levels of main-group defects in bulk crystals, placed in the middle of such stacks' channels, HSE06 gave a value for 43, and was 0.13 eV off on average (7% of the gap). That missed our marks, but beat predicting no change between like cases. Against 24 measured levels of transition metals placed likewise, HSE06 was 0.18 eV off on average (13% of the gap). That passed our check. Against 9 measured levels in insulators, which are less surely assigned, HSE06 gave a value for 7, and was 0.54 eV off on average (8% of the insulator's calculated gap), mostly too low. That missed our marks, but beat predicting no change between like cases. Against 36 measured valence offsets at insulators, HSE06 was 0.73 eV off on average (36% of their size), mostly too low. That missed our marks, but beat predicting no change between like cases. HSE06's isotropic hyperfine couplings were a median of 22% from 9 measured ones. That missed our marks, but beat predicting no change between like cases. This stack's HSE06 barrier for holes from Ge into amorphous GeO₂, as a mean over its interfaces, is 0.64 eV (16%) under the median of 3 laboratories' measurements, which span 0.9 eV. A 4×4 k-mesh moved r²SCAN's formation energies of seven defects by up to 0.03 eV (about 1%) in a stack on Si that is 12 Å wide, and a Si vacancy's by 0.18 eV (about 5%) in one of 11 Å. The search for forms had one round unless the method says two, and it can miss a lower one, above all in a glass. After one round, a harder search put some charge over 0.1 eV lower in r²SCAN in 18 of 70 random defects, by 0.55 eV on average (19% of those formation energies) and up to 1.3. After two, a third round did so in 8 of 50 others, by 0.47 eV on average (23% of those formation energies) and up to 1.0. A state with fewer than two unpaired electrons had our DFT code's light search for lower electronic states, and its standard one lowered none of 180 such states. In 139 defects, VASP's r²SCAN levels on the same structures differed by 0.02 eV on average (0.8% of the first layer's HSE06 gap). In 73 cases drawn at random, a wider search from another seed found a passivated form over 0.1 eV lower in r²SCAN for 21, by up to 3.44 eV (74% of its binding energy). In 69 cases, VASP's r²SCAN binding energy on the same structures differed by 0.03 eV on average (0.5%).", "notes": ["In HSE06's charge +2 the passivant has left the vacancy's neighbours, and bonds only to O175 and O183. That charge's energies and levels are those of the open vacancy with the passivant beside it.", "In HSE06's charge +1 the passivant has left the vacancy's neighbours, and bonds only to O193 and O132. That charge's energies and levels are those of the open vacancy with the passivant beside it.", "The lone interstitial: In HSE06's charge +1 it brings the new bond O136–H194. In HSE06's charge −1 it brings the new bond O193–H194.", "At a level outside the gap of Ge, one of the two charges would in time give its carrier to those bands. It stays at the defect here, since this thin cell's gap is wider or its own atoms hold it.", "Bare: The defect may have further levels in its own layer's wider gap, since a charge whose orbital lies in the bands of Ge can't be kept on it here.", "With the passivant: The defect may have further levels in its own layer's wider gap, since a charge whose orbital lies in the bands of Ge can't be kept on it here.", "Bare: In a separate study of the same states, a cell of twice the area moved HSE06's level +2/+1 by +0.27 eV (41% of the gap). So the levels aren't converged to better than that."], "conventions": "Edges, levels and orbitals count from each functional's own valence edge of Ge, where that layer comes nearest to the bare defect, though a lone interstitial inside that layer counts from the edge at its own place. A built-in field makes that edge vary with depth, which moves any energy that changes the charge. A binding energy is what it takes to remove the passivant, and a reaction energy is negative where passivation gives energy off. An energy at an edge or at mid-gap has the Fermi level there in Ge, and each defect in its lowest held charge. Atoms keep their numbers in the clean stack, added ones follow those, and z runs across the layers. Each near atom is at its periodic image nearest the defect, so a bond may cross the cell's edge. An IAO charge is an atom's charge in our DFT code's intrinsic atomic orbitals.", "band_edges_eV": {"HSE06": {"Ge": {"valence": 0.0, "conduction": 0.67}, "amorphous GeO₂": {"valence": -3.41, "conduction": 1.78}}, "HISS": {"Ge": {"valence": 0.0, "conduction": 0.93}, "amorphous GeO₂": {"valence": -3.91, "conduction": 2.37}}, "TASK": {"Ge": {"valence": 0.0, "conduction": 0.73}, "amorphous GeO₂": {"valence": -3.0, "conduction": 2.23}}, "r²SCAN": {"Ge": {"valence": 0.0, "conduction": 0.26}, "amorphous GeO₂": {"valence": -2.73, "conduction": 1.21}}, "G₀W₀ from HSE06, in the bulk crystal, on HSE06's scale, with no like correction to the defect's levels": {"known_error": "G₀W₀'s edges aren't shown to be better than the hybrids'.", "Ge": {"valence": -0.51, "conduction": 0.27}}}, "binding_energy_eV": {"against 2 free H atoms": {"with both in charge +2": {"HSE06": 6.63, "HISS": 6.61}, "with both in charge +1": {"HSE06": 5.68, "HISS": 5.62, "r²SCAN": 5.78}, "with both in charge 0": {"HSE06": 6.02, "HISS": 6.18, "r²SCAN": 6.05}, "at the valence edge": {"HSE06": 6.02, "HISS": 6.18, "r²SCAN": 6.05}, "at mid-gap": {"HSE06": 6.02, "HISS": 6.18, "r²SCAN": 6.05}, "at the conduction edge": {"HSE06": 6.02, "HISS": 6.18, "r²SCAN": 6.05}}, "against 2 separate atoms of interstitial H, as found at one place 5.0 Å into the amorphous GeO₂": {"at the valence edge, where HSE06 gives that the charge +1": {"HSE06": 1.44, "r²SCAN": 1.79}, "at mid-gap, where HSE06 gives that the charge +1": {"HSE06": 2.11, "r²SCAN": 2.06}, "at the conduction edge, where HSE06 gives that the charge −1": {"HSE06": 1.75, "r²SCAN": 1.99}}}, "reaction_energy_at_mid-gap_eV": {"exchanging atoms with H₂ molecules": {"HSE06": -1.49, "HISS": -1.65, "r²SCAN": -1.38}}, "effect on the gap of Ge": {"bare, it is neutral across the gap; with the passivant, it is neutral across the gap": ["HSE06", "HISS", "TASK", "r²SCAN"]}, "lowest_held_charges_as_the_Fermi_level_rises_through_that_gap": {"bare": {"HSE06": ["0"], "HISS": ["0"], "TASK": ["0"], "r²SCAN": ["0"]}, "passivated": {"HSE06": ["0"], "HISS": ["0"], "TASK": ["0"], "r²SCAN": ["0"]}}, "charge_transition_levels_eV": {"bare": {"+1/0": {"HSE06": -0.41, "HISS": -0.24, "TASK": -0.63, "r²SCAN": -0.63}, "0/−1": {"HSE06": 1.29, "HISS": 1.6, "TASK": 1.14, "r²SCAN": 0.94}}, "passivated": {"+2/+1, which are never the lowest together in HSE06": {"HSE06": -0.39, "HISS": -0.22, "TASK": -0.87, "r²SCAN": -0.64}, "+2/0": {"HSE06": -0.57, "HISS": -0.5, "TASK": -1.08, "r²SCAN": -0.77}, "+1/0, which are never the lowest together in HSE06": {"HSE06": -0.75, "HISS": -0.79, "TASK": -1.29, "r²SCAN": -0.91}}}, "agreement_of_the_functionals": {"spread_of_the_binding_energy_at_mid-gap": "0.16 eV, or 3% of HSE06's binding energy", "all_give_the_reaction_with_the_elements_one_sign": true}, "bare_at_mid-gap_in_HSE06": [{"charge": "0", "net_spin_moment_mu_B": 0, "atoms": [{"atom": "Ge124", "bonds_angstrom": {"O172": 1.755, "O151": 1.763, "O175": 1.767, "Ge125": 2.523}, "bond_angles_degrees": [90.9, 100.6, 101.4, 107.5, 111.5, 140.2], "iao_charge": 1.26, "iao_charge_in_the_clean_stack": 1.66}, {"atom": "Ge125", "bonds_angstrom": {"O132": 1.773, "O193": 1.784, "O136": 1.805, "Ge124": 2.523}, "bond_angles_degrees": [75.9, 95.3, 102.2, 105.3, 114.7, 148.5], "iao_charge": 1.24, "iao_charge_in_the_clean_stack": 1.65}], "distances_across_the_defect_angstrom": {"Ge124–Ge125": 2.52}, "new_bonds_angstrom": {"Ge124–Ge125": 2.52}, "largest_move_of_a_host_atom_angstrom": {"within 5 Å": 0.29, "beyond": 0.18}, "localised_orbitals": [{"eV": -2.61, "spin": "both", "filling": 1.0, "share_on_the_near_atoms": 0.63, "largest_shares": {"Ge125": 0.13, "Ge124": 0.13, "O136": 0.08, "O175": 0.07}}], "included_correction_for_periodic_images_eV": 0.0}], "passivated_in_HSE06": [{"charge": "+2", "net_spin_moment_mu_B": 0, "atoms": [{"atom": "H194", "bonds_angstrom": {"O175": 0.977}, "iao_charge": 0.41}, {"atom": "H195", "bonds_angstrom": {"O183": 0.978}, "iao_charge": 0.39}, {"atom": "Ge124", "bonds_angstrom": {"O172": 1.831, "O151": 1.859, "O175": 2.058}, "bond_angles_degrees": [89.1, 90.5, 94.1], "iao_charge": 0.85, "iao_charge_in_the_clean_stack": 1.66}, {"atom": "Ge125", "bonds_angstrom": {"O173": 1.726, "O193": 1.766, "O132": 1.771, "O136": 1.774}, "bond_angles_degrees": [100.6, 103.1, 103.9, 111.2, 113.6, 121.5], "iao_charge": 1.66, "iao_charge_in_the_clean_stack": 1.65}, {"atom": "Ge113", "bonds_angstrom": {"O162": 1.727, "O132": 1.731, "O191": 1.733, "O142": 1.848}, "bond_angles_degrees": [101.2, 103.7, 108.0, 111.8, 112.1, 118.9], "iao_charge": 1.64, "iao_charge_in_the_clean_stack": 1.65}, {"atom": "O173", "bonds_angstrom": {"Ge125": 1.726, "Ge111": 1.766}, "bond_angles_degrees": [155.7], "iao_charge": -0.84, "iao_charge_in_the_clean_stack": -0.83}], "distances_across_the_defect_angstrom": {"Ge124–Ge125": 4.03}, "new_bonds_angstrom": {"Ge113–O142": 1.85, "Ge125–O173": 1.73, "O175–H194": 0.98, "O183–H195": 0.98}, "broken_bonds_angstrom": {"Ge113–O173": 3.18}, "largest_move_of_a_host_atom_angstrom": {"within 5 Å": 1.44, "beyond": 0.43}, "localised_orbitals": [{"eV": -2.68, "spin": "both", "filling": 1.0, "share_on_the_near_atoms": 0.65, "largest_shares": {"Ge124": 0.3, "O172": 0.14, "O151": 0.07, "H195": 0.05}}], "included_correction_for_periodic_images_eV": 0.49}, {"charge": "+1", "net_spin_moment_mu_B": 1, "atoms": [{"atom": "H194", "bonds_angstrom": {"O193": 0.965}, "iao_charge": 0.42}, {"atom": "H195", "bonds_angstrom": {"O132": 0.986}, "iao_charge": 0.4}, {"atom": "Ge124", "bonds_angstrom": {"O175": 1.759, "O172": 1.772, "O151": 1.782}, "bond_angles_degrees": [103.8, 103.9, 104.6], "iao_charge": 1.25, "iao_charge_in_the_clean_stack": 1.66}, {"atom": "Ge125", "bonds_angstrom": {"O136": 1.766, "O132": 2.237}, "bond_angles_degrees": [88.2], "iao_charge": 0.97, "iao_charge_in_the_clean_stack": 1.65}, {"atom": "O193", "bonds_angstrom": {"H194": 0.965, "Ge110": 1.776}, "bond_angles_degrees": [111.3], "iao_charge": -0.8, "iao_charge_in_the_clean_stack": -0.81}], "distances_across_the_defect_angstrom": {"Ge124–Ge125": 4.72}, "new_bonds_angstrom": {"O132–H195": 0.99, "O193–H194": 0.97}, "broken_bonds_angstrom": {"Ge125–O193": 2.95}, "largest_move_of_a_host_atom_angstrom": {"within 5 Å": 2.15, "beyond": 0.57}, "hirshfeld_spins": {"Ge124": 0.57, "O172": 0.12, "O151": 0.11, "O175": 0.1}, "hyperfine_couplings_MHz": [{"atom": "Ge124", "isotope": "Ge-73", "isotropic": -618.6, "principal_values": [-661.4, -597.4, -597.1]}, {"atom": "O175", "isotope": "O-17", "isotropic": -50.9, "principal_values": [-89.2, -32.3, -31.2]}, {"atom": "O151", "isotope": "O-17", "isotropic": -49.8, "principal_values": [-89.0, -30.7, -29.6]}, {"atom": "O172", "isotope": "O-17", "isotropic": -40.9, "principal_values": [-87.2, -18.4, -17.2]}], "localised_orbitals": [{"eV": -1.96, "spin": "up", "filling": 1.0, "share_on_the_near_atoms": 0.46, "largest_shares": {"Ge124": 0.24, "O172": 0.07, "O151": 0.06, "O175": 0.06}}, {"eV": -1.94, "spin": "up", "filling": 1.0, "share_on_the_near_atoms": 0.46, "largest_shares": {"Ge124": 0.24, "O172": 0.07, "O151": 0.06, "O175": 0.06}}, {"eV": 0.57, "spin": "down", "filling": 0.0, "share_on_the_near_atoms": 0.89, "largest_shares": {"Ge124": 0.49, "O172": 0.12, "O151": 0.1, "O175": 0.1}}], "included_correction_for_periodic_images_eV": 0.16}, {"charge": "0", "net_spin_moment_mu_B": 0, "atoms": [{"atom": "H194", "bonds_angstrom": {"O193": 0.965}, "iao_charge": 0.41}, {"atom": "H195", "bonds_angstrom": {"Ge124": 1.506}, "iao_charge": -0.09}, {"atom": "Ge124", "bonds_angstrom": {"H195": 1.506, "O175": 1.739, "O151": 1.764, "O172": 1.766}, "bond_angles_degrees": [100.0, 104.2, 107.0, 112.3, 113.8, 117.9], "iao_charge": 1.41, "iao_charge_in_the_clean_stack": 1.66}, {"atom": "Ge125", "bonds_angstrom": {"O136": 1.822, "O132": 1.895}, "bond_angles_degrees": [90.6], "iao_charge": 0.92, "iao_charge_in_the_clean_stack": 1.65}, {"atom": "O193", "bonds_angstrom": {"H194": 0.965, "Ge110": 1.761}, "bond_angles_degrees": [112.1], "iao_charge": -0.79, "iao_charge_in_the_clean_stack": -0.81}], "distances_across_the_defect_angstrom": {"Ge124–Ge125": 4.36}, "new_bonds_angstrom": {"Ge124–H195": 1.51, "O193–H194": 0.97}, "broken_bonds_angstrom": {"Ge125–O193": 2.64}, "largest_move_of_a_host_atom_angstrom": {"within 5 Å": 1.8, "beyond": 0.45}, "localised_orbitals": [{"eV": -1.91, "spin": "both", "filling": 1.0, "share_on_the_near_atoms": 0.54, "largest_shares": {"Ge125": 0.31, "O132": 0.09, "O136": 0.08}}], "included_correction_for_periodic_images_eV": 0.0, "near_atoms_angstrom": {"H195": [-1.01, 0.81, -0.11], "H194": [1.85, -1.37, 0.02], "O132": [-0.56, -0.39, 2.26], "O167": [-0.93, -1.7, -1.64], "O185": [1.45, -0.44, -2.04], "O193": [1.72, -1.72, 0.91], "Ge124": [-2.08, 1.55, 0.66], "Ge121": [-0.13, -0.67, -2.81], "O183": [-0.96, 0.87, -2.87], "Ge125": [-0.56, -2.28, 2.11], "O151": [-1.44, 2.71, 1.82], "O136": [-2.31, -2.25, 1.59], "O175": [-3.28, 0.6, 1.49], "Ge110": [2.94, -1.13, 2.03], "Ge122": [2.7, 0.5, -2.82], "O191": [2.13, -0.24, 3.3], "O172": [-3.12, 2.51, -0.39], "O166": [4.08, -0.19, 1.05], "O137": [4.39, -2.38, -0.46], "O153": [3.73, -2.5, 2.75], "Ge129": [5.33, -1.1, 0.23]}}], "hydrogen's_vibrations_in_r²SCAN": {"charge": "0", "stretches_with_only_that_bond's_atoms_moving_per_cm": [{"bond": "O193–H194", "length_angstrom": 0.969, "with_H": {"harmonic": 3700, "anharmonic_fundamental": 3515}, "with_D": {"harmonic": 2694, "anharmonic_fundamental": 2595}}, {"bond": "Ge124–H195", "length_angstrom": 1.505, "with_H": {"harmonic": 2245, "anharmonic_fundamental": 2180}, "with_D": {"harmonic": 1599, "anharmonic_fundamental": 1566}}], "harmonic_modes_of_its_H_with_all_other_atoms_held_per_cm": [300, 663, 705, 962, 2230, 3593], "their_zero_point_energy_eV": {"H": 0.524, "D": 0.371}}, "higher_forms_with_the_passivant": {"charge +2": {"r²SCAN": [{"eV_higher": 1.17, "net_spin_moment_mu_B": 0, "new_bonds_angstrom": {"Ge124–Ge125": 2.54, "O167–H195": 0.97, "O172–H194": 0.97}}]}, "charge +1": {"r²SCAN": [{"eV_higher": 0.53, "net_spin_moment_mu_B": 1, "new_bonds_angstrom": {"O151–H195": 0.99, "O175–H194": 0.98}}, {"eV_higher": 0.82, "net_spin_moment_mu_B": 1, "new_bonds_angstrom": {"O136–H195": 0.98, "O167–H194": 1.01}, "broken_bonds_angstrom": {"Ge125–O136": 2.66}}, {"eV_higher": 1.26, "net_spin_moment_mu_B": 1, "new_bonds_angstrom": {"O167–H195": 0.97, "O172–H194": 0.97}}, {"eV_higher": 1.32, "net_spin_moment_mu_B": 1, "new_bonds_angstrom": {"O132–H194": 1.01, "O167–H195": 0.97}}]}, "charge 0": {"r²SCAN": [{"eV_higher": 0.46, "net_spin_moment_mu_B": 0, "new_bonds_angstrom": {"Ge124–H195": 1.51, "O132–H194": 0.98}, "broken_bonds_angstrom": {"Ge125–O132": 3.2}}, {"eV_higher": 0.55, "net_spin_moment_mu_B": 0, "new_bonds_angstrom": {"Ge124–H195": 1.51, "Ge125–H194": 1.51}}, {"eV_higher": 0.66, "net_spin_moment_mu_B": 0, "new_bonds_angstrom": {"O132–H195": 0.97, "O193–H194": 0.97}, "broken_bonds_angstrom": {"Ge125–O193": 2.83}}]}}, "charges_tried_and_not_held_with_the_passivant": {"r²SCAN": {"+3": "a hole lay in the stack's own filled states, wholly or in part"}}, "run_times": ["r²SCAN relaxation in our DFT code, 44 runs (192 to 194 atoms): 119 to 1,975 s each on 16 vCPUs (AMD EPYC, AMD EPYC 9755, Intel Xeon).", "search of the defect's forms with the learned potential PET-MAD, 7 runs (192 to 194 atoms): 166 to 758 s each on 16 vCPUs (AMD EPYC, Intel Xeon).", "r²SCAN single point with a search for lower states in our DFT code, 7 runs (192 to 194 atoms): 159 to 839 s each on 16 vCPUs (AMD EPYC, AMD EPYC 9755, Intel Xeon, Intel Xeon Platinum 8488C).", "r²SCAN rough single points on the proposed forms in our DFT code, 18 runs (192 to 194 atoms): 101 to 278 s each on 16 vCPUs (AMD EPYC, AMD EPYC 9755, Intel Xeon, Intel Xeon 6975P-C, Intel Xeon Platinum 8488C).", "relaxations with a learned potential, and not DFT, 19 runs (192 to 194 atoms): 4 to 22 s each on one shared H100.", "HSE06 relaxation in our DFT code, 9 runs (192 to 194 atoms): 230 to 1,370 s each on 32 vCPUs (AMD EPYC, Intel Xeon).", "HSE06 single point with a search for lower states in our DFT code (193 atoms): 48 s on one H200.", "HSE06 single point with a search for lower states in our DFT code, 4 runs (192 atoms): 774 to 2,400 s each on 32 vCPUs (AMD EPYC, Intel Xeon).", "HISS single point with a search for lower states in our DFT code, 7 runs (192 to 194 atoms): 57 to 97 s each on one H100.", "HISS single point with a search for lower states in our DFT code (193 atoms): 60 s on one H200.", "TASK single point with a search for lower states in our DFT code, 7 runs (192 to 194 atoms): 13 to 27 s each on one H100.", "TASK single point with a search for lower states in our DFT code (193 atoms): 150 s on 16 vCPUs (AMD EPYC).", "r²SCAN relaxation in our DFT code, 40 runs (193 to 194 atoms): 12 to 49 s each on one H100.", "r²SCAN single point with a search for lower states in our DFT code, 3 runs (194 atoms): 12 to 23 s each on one H100.", "HSE06 relaxation in our DFT code, 3 runs (194 atoms): 21 to 35 s each on one H100.", "HSE06 single point with a search for lower states in our DFT code, 6 runs (194 atoms): 42 to 68 s each on one H100.", "r²SCAN displacements of hydrogen in our DFT code (194 atoms): 1,750 s on 16 vCPUs (Intel Xeon 6975P-C)."]}